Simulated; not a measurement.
{"material": "PdSb on β-Ga₂O₃(100)", "family": "contacts to zinc oxide and gallium oxide", "design": {"semiconductor": "beta-Ga2O3", "face": "(100)", "contact": "PdSb"}, "name": "PdSb on β-Ga₂O₃(100)", "semiconductor": "beta-Ga2O3", "semiconductor_face": "(100)", "contact": "PdSb", "contact_structure": "relaxed from COD 1538673", "contact_space_group": "P6_3/mmc", "spin": "none, so any magnetic order is left out", "terminating_element": null, "segregated_element": null, "method": "Periodic cells of alternating semiconductor and contact, each with two interfaces and its own orientation of the contact, which takes the strain. The learned potential PET-MAD chose each cell's endings and arrangement. The DFT code then relaxed all but the semiconductor's middle in r²SCAN (PAW, 480 eV). A barrier joins r²SCAN's Fermi level to the bulk's HSE06 band edges through the electrostatic potential in that middle. It and the interface energy are means of the cell's two interfaces. The interface energy is against the bulk semiconductor and the strained contact, whose strain energy is the learned potential's, at the chemical potentials given, which are in the middle of any range that is left free, and against the pure element for any added atoms. That with no reservoir has each cell at the potentials that favour it least, of those that the two crystals allow. A relaxation has settled once its forces are under 0.12 eV/Å and the next step promises under 0.03 eV, or once they are under 0.35 eV/Å and two steps have gained under 0.03 eV.", "check_against_measurements": {"summary": "This method failed its comparison with measurements on such contacts. Against published electron barriers of 28 contacts on ZnO and β-Ga₂O₃, it was 0.57 eV off (root mean square), and 0.28 eV too low on average. The difference between two contacts was 0.75 eV off, which is worse than the 0.25 eV of predicting none, as it makes barriers vary with the metal far more than measured ones do. Compounds and interface energies are unchecked. That comparison came before the search was made to favour stoichiometric faces, and a rerun of most of its cases was still worse than predicting none. The calculated gaps of ZnO and β-Ga₂O₃ are only 2.50 and 4.19 eV, against a measured 3.35 (as quoted in Allen's thesis, University of Canterbury, 2008) and 4.88 (as quoted by Mock et al., Physical Review B 96, 245205, 2017), so hole barriers are probably too low. So these values are this method's, and aren't known to be a real contact's.", "properties": {}}, "notes": ["every interface is clean and at 0 K; the search lets the outer 3 to 4 Å of each crystal mix, which for a reactive metal can take up most or all of the contact, as that may be only 11 Å thick", "the search is short and can miss the lowest arrangement, and the barriers have no image lowering or band bending", "the k-mesh is shifted to leave out the zone's centre, so states at a band's very edge aren't sampled; a negative barrier means that the Fermi level lies in the band, and its size is rough", "in choosing the cells, any more or less O than a stoichiometric face has was priced at whichever end of the semiconductor's range of chemical potentials favours it least"], "caution": "Some of these results are doubtful; see the notes after them.", "electron_barrier_eV": 1.29, "hole_barrier_eV": 2.9, "hse06_band_gap_eV": 4.19, "interface_energy_J_per_m2": 1.26, "interface_energy_with_no_reservoir_J_per_m2": 1.34, "values_are": "means over the cells", "cells_without_a_result": 0, "barrier_standard_error_eV": 0.16, "barrier_standard_error_is": "from the 0.27 eV by which such a contact's cells usually scatter", "chemical_potentials_against_the_elements_eV": {"Ga": -2.61, "O": -1.74, "Pd": -0.44, "Sb": -0.44}, "cells": [{"contact_face": "(10-10)", "contact_strains_percent": [3.0, -1.4], "area_angstrom2": 70.6, "formula": "Ga64O96Pd24Sb24", "electron_barrier_eV": 1.32, "hole_barrier_eV": 2.87, "interface_energy_J_per_m2": 1.32, "k_mesh": [6, 2, 1], "largest_force_eV_per_angstrom": 0.071, "relaxation_settled": true, "thickest_mixed_layer_angstrom": 0.0, "contact_atoms": 48, "contact_atoms_over_3.6_angstrom_from_the_semiconductors": 42, "structure_from_the_learned_potential": {"lattice_angstrom": [[0.0, 5.808, 0.0], [-12.153, 0.0, 0.0], [-5.629, 1.357, 40.574]], "species": ["Sb", "Sb", "Sb", "Pd", "Pd", "Pd", "Pd", "Pd", "Pd", "Sb", "Sb", "Sb", "O", "O", "O", "O", "O", "O", "O", "O", "Ga", "Ga", "Ga", "Ga", "Ga", "Ga", "Ga", "Ga", "O", "O", "O", "O", "O", "O", "O", "O", "Ga", "Ga", "Ga", "Ga", "Ga", "Ga", "Ga", "Ga", "O", "O", "O", "O", "O", "O", "O", "O", "O", "O", "O", "O", "O", "O", "O", "O", "Ga", "Ga", "Ga", "Ga", "Ga", "Ga", "Ga", "Ga", "O", "O", "O", "O", "O", "O", "O", "O", "Ga", "Ga", "Ga", "Ga", "Ga", "Ga", "Ga", "Ga", "O", "O", "O", "O", "O", "O", "O", "O", "O", "O", "O", "O", "O", "O", "O", "O", "Ga", "Ga", "Ga", "Ga", "Ga", "Ga", "Ga", "Ga", "O", "O", "O", "O", "O", "O", "O", "O", "Ga", "Ga", "Ga", "Ga", "Ga", "Ga", "Ga", "Ga", "O", "O", "O", "O", "O", "O", "O", "O", "O", "O", "O", "O", "O", "O", "O", "O", "Ga", "Ga", "Ga", "Ga", "Ga", "Ga", "Ga", "Ga", "O", "O", "O", "O", "O", "O", "O", "O", "Ga", "Ga", "Ga", "Ga", "Ga", "Ga", "Ga", "Ga", "O", "O", "O", "O", "O", "O", "O", "O", "Sb", "Sb", "Sb", "Pd", "Pd", "Pd", "Pd", "Pd", "Pd", "Sb", "Sb", "Sb", "Sb", "Sb", "Sb", "Pd", "Pd", "Pd", "Pd", "Pd", "Pd", "Sb", "Sb", "Sb", "Sb", "Sb", "Sb", "Pd", "Pd", "Pd", "Pd", "Pd", "Pd", "Sb", "Sb", "Sb"], "cartesian_positions_angstrom": [[-11.653, 0.083, -16.071], [-3.561, 0.084, -16.069], [-7.607, 0.077, -16.054], [-1.53, 4.391, -15.1], [-1.53, 1.577, -15.098], [-9.648, 4.392, -15.073], [-5.565, 4.392, -15.072], [-9.643, 1.577, -15.072], [-5.572, 1.577, -15.07], [-7.607, 2.993, -13.948], [-3.532, 2.984, -13.901], [-11.678, 2.984, -13.901], [-1.519, 1.676, -11.013], [-1.52, 4.21, -10.988], [-10.612, 1.678, -10.994], [-4.578, 1.679, -10.991], [-7.595, 1.685, -10.98], [-4.578, 4.209, -10.968], [-10.614, 4.211, -10.971], [-7.596, 4.206, -10.959], [-12.154, 2.941, -10.757], [-3.038, 2.941, -10.754], [-9.118, 2.943, -10.689], [-6.075, 2.943, -10.686], [-1.518, 0.045, -10.089], [-10.628, 0.046, -10.072], [-4.561, 0.046, -10.071], [-7.594, 0.047, -10.063], [0.0, 0.06, -9.037], [-3.036, 0.059, -9.036], [-9.112, 0.061, -9.018], [-6.077, 0.061, -9.018], [-12.151, 2.912, -8.853], [-3.04, 2.912, -8.851], [-9.112, 2.914, -8.809], [-6.079, 2.914, -8.807], [-1.518, 2.945, -7.822], [-10.646, 2.947, -7.8], [-4.545, 2.947, -7.797], [-7.596, 2.948, -7.773], [-0.005, 5.765, -7.065], [-3.033, 5.765, -7.064], [-6.072, 5.763, -7.053], [-9.12, 5.763, -7.054], [-1.518, 4.56, -6.977], [-10.64, 4.565, -6.966], [-4.55, 4.565, -6.964], [-7.595, 4.57, -6.95], [-1.519, 1.349, -6.881], [-4.551, 1.345, -6.874], [-10.64, 1.345, -6.874], [-7.596, 1.341, -6.866], [-3.034, 0.158, -5.053], [-0.003, 0.158, -5.053], [-9.118, 0.159, -5.049], [-6.073, 0.159, -5.049], [-3.038, 2.77, -4.931], [0.0, 2.77, -4.931], [-9.115, 2.77, -4.931], [-6.076, 2.77, -4.931], [-1.519, 1.561, -4.864], [-10.634, 1.561, -4.864], [-7.596, 1.561, -4.864], [-4.557, 1.561, -4.864], [-3.038, 4.38, -4.054], [0.0, 4.38, -4.054], [-9.115, 4.38, -4.054], [-6.076, 4.38, -4.054], [-1.519, 4.423, -3.02], [-10.634, 4.423, -3.02], [-7.596, 4.423, -3.02], [-4.557, 4.423, -3.02], [-1.519, 1.426, -2.931], [-10.634, 1.426, -2.931], [-7.596, 1.426, -2.931], [-4.557, 1.426, -2.931], [0.0, 1.469, -1.897], [-9.115, 1.469, -1.897], [-6.076, 1.469, -1.897], [-3.038, 1.469, -1.897], [-1.519, 4.288, -1.087], [-10.634, 4.288, -1.087], [-7.596, 4.288, -1.087], [-4.557, 4.288, -1.087], [0.0, 3.079, -1.02], [-9.115, 3.079, -1.02], [-6.076, 3.079, -1.02], [-3.038, 3.079, -1.02], [0.0, 5.69, -0.913], [-9.115, 5.69, -0.913], [-6.076, 5.69, -0.913], [-3.038, 5.69, -0.913], [-1.519, 4.504, 0.913], [-10.634, 4.504, 0.913], [-7.596, 4.504, 0.913], [-4.557, 4.504, 0.913], [-1.519, 1.308, 1.02], [-10.634, 1.308, 1.02], [-7.596, 1.308, 1.02], [-4.557, 1.308, 1.02], [0.0, 0.099, 1.087], [-9.115, 0.099, 1.087], [-6.076, 0.099, 1.087], [-3.038, 0.099, 1.087], [-1.519, 2.918, 1.897], [-10.634, 2.918, 1.897], [-7.596, 2.918, 1.897], [-4.557, 2.918, 1.897], [0.0, 2.961, 2.931], [-9.115, 2.961, 2.931], [-6.076, 2.961, 2.931], [-3.038, 2.961, 2.931], [0.0, 5.772, 3.02], [-9.115, 5.772, 3.02], [-6.076, 5.772, 3.02], [-3.038, 5.772, 3.02], [-10.634, 0.006, 4.054], [-7.596, 0.006, 4.054], [-4.557, 0.006, 4.054], [-1.519, 0.006, 4.054], [0.0, 2.826, 4.864], [-9.115, 2.826, 4.864], [-6.076, 2.826, 4.864], [-3.038, 2.826, 4.864], [-10.634, 1.616, 4.931], [-7.596, 1.616, 4.931], [-4.557, 1.616, 4.931], [-1.519, 1.616, 4.931], [-10.631, 4.229, 5.054], [-7.598, 4.229, 5.055], [-4.561, 4.228, 5.051], [-1.517, 4.228, 5.05], [-3.039, 3.046, 6.867], [-12.148, 3.042, 6.873], [-6.082, 3.042, 6.875], [-9.114, 3.038, 6.881], [-3.04, 5.625, 6.954], [-12.148, 5.629, 6.966], [-6.084, 5.63, 6.969], [-9.115, 5.634, 6.978], [-1.517, 4.432, 7.054], [-4.564, 4.432, 7.055], [-10.631, 4.43, 7.064], [-7.602, 4.43, 7.066], [-3.038, 1.44, 7.776], [-12.141, 1.441, 7.796], [-6.087, 1.441, 7.801], [-9.112, 1.443, 7.82], [-1.52, 1.472, 8.807], [-4.554, 1.472, 8.811], [-10.635, 1.473, 8.847], [-7.593, 1.474, 8.854], [-1.522, 4.323, 9.019], [-4.558, 4.324, 9.021], [-10.634, 4.325, 9.036], [-7.598, 4.325, 9.039], [-3.04, 4.341, 10.066], [-0.006, 4.341, 10.072], [-6.073, 4.341, 10.076], [-9.117, 4.341, 10.091], [-1.518, 1.444, 10.687], [-4.56, 1.444, 10.692], [-10.634, 1.445, 10.747], [-7.598, 1.445, 10.758], [-3.036, 0.181, 10.959], [-0.016, 0.178, 10.968], [-3.038, 2.702, 10.982], [-6.058, 0.177, 10.973], [-0.021, 2.707, 10.991], [-6.06, 2.707, 10.997], [-9.117, 0.175, 10.991], [-9.119, 2.71, 11.015], [-7.167, 1.433, 13.925], [-11.179, 1.432, 13.924], [-3.103, 1.434, 13.97], [-1.063, 2.836, 15.099], [-1.064, 5.834, 15.101], [-5.139, 2.837, 15.106], [-5.139, 5.832, 15.107], [-9.177, 2.836, 15.122], [-9.176, 5.833, 15.125], [-3.1, 4.336, 16.079], [-11.208, 4.336, 16.089], [-7.15, 4.336, 16.093], [-1.079, 1.433, 17.389], [-5.129, 1.432, 17.392], [-9.182, 1.434, 17.399], [-3.103, 5.779, 18.521], [-7.154, 5.778, 18.522], [-11.209, 5.778, 18.522], [-3.105, 2.897, 18.52], [-7.155, 2.898, 18.522], [-11.211, 2.898, 18.522], [-1.08, 4.338, 19.734], [-5.128, 4.338, 19.731], [-9.182, 4.338, 19.732], [-3.104, 1.437, 20.865], [-7.157, 1.436, 20.867], [-11.21, 1.436, 20.867], [-5.129, 5.804, 22.074], [-9.186, 5.804, 22.076], [-1.081, 5.802, 22.078], [-5.131, 2.878, 22.079], [-9.187, 2.878, 22.08], [-1.082, 2.878, 22.083], [-3.107, 4.342, 23.212], [-7.158, 4.343, 23.2], [-11.21, 4.341, 23.214]]}, "structure_relaxed_in_r2scan": {"lattice_angstrom": [[0.0, 5.808, 0.0], [-12.153, 0.0, 0.0], [-5.626, 1.356, 40.588]], "species": ["Sb", "Sb", "Sb", "Pd", "Pd", "Pd", "Pd", "Pd", "Pd", "Sb", "Sb", "Sb", "O", "O", "O", "O", "O", "O", "O", "O", "Ga", "Ga", "Ga", "Ga", "Ga", "Ga", "Ga", "Ga", "O", "O", "O", "O", "O", "O", "O", "O", "Ga", "Ga", "Ga", "Ga", "Ga", "Ga", "Ga", "Ga", "O", "O", "O", "O", "O", "O", "O", "O", "O", "O", "O", "O", "O", "O", "O", "O", "Ga", "Ga", "Ga", "Ga", "Ga", "Ga", "Ga", "Ga", "O", "O", "O", "O", "O", "O", "O", "O", "Ga", "Ga", "Ga", "Ga", "Ga", "Ga", "Ga", "Ga", "O", "O", "O", "O", "O", "O", "O", "O", "O", "O", "O", "O", "O", "O", "O", "O", "Ga", "Ga", "Ga", "Ga", "Ga", "Ga", "Ga", "Ga", "O", "O", "O", "O", "O", "O", "O", "O", "Ga", "Ga", "Ga", "Ga", "Ga", "Ga", "Ga", "Ga", "O", "O", "O", "O", "O", "O", "O", "O", "O", "O", "O", "O", "O", "O", "O", "O", "Ga", "Ga", "Ga", "Ga", "Ga", "Ga", "Ga", "Ga", "O", "O", "O", "O", "O", "O", "O", "O", "Ga", "Ga", "Ga", "Ga", "Ga", "Ga", "Ga", "Ga", "O", "O", "O", "O", "O", "O", "O", "O", "Sb", "Sb", "Sb", "Pd", "Pd", "Pd", "Pd", "Pd", "Pd", "Sb", "Sb", "Sb", "Sb", "Sb", "Sb", "Pd", "Pd", "Pd", "Pd", "Pd", "Pd", "Sb", "Sb", "Sb", "Sb", "Sb", "Sb", "Pd", "Pd", "Pd", "Pd", "Pd", "Pd", "Sb", "Sb", "Sb"], "cartesian_positions_angstrom": [[-11.647, 0.083, -16.133], [-3.556, 0.085, -16.126], [-7.607, 0.069, -16.094], [-1.524, 4.409, -15.217], [-1.523, 1.561, -15.219], [-9.649, 4.395, -15.184], [-5.558, 4.398, -15.187], [-9.636, 1.568, -15.183], [-5.573, 1.567, -15.186], [-7.598, 2.993, -14.031], [-3.511, 2.977, -13.994], [-11.698, 2.979, -13.99], [-1.521, 1.679, -10.98], [-1.521, 4.206, -10.958], [-10.609, 1.681, -10.96], [-4.582, 1.681, -10.96], [-7.596, 1.684, -10.94], [-4.582, 4.206, -10.937], [-10.61, 4.205, -10.937], [-7.596, 4.203, -10.916], [-12.15, 2.94, -10.759], [-3.043, 2.94, -10.756], [-9.112, 2.941, -10.677], [-6.08, 2.941, -10.678], [-1.52, 0.044, -10.084], [-10.628, 0.045, -10.067], [-4.564, 0.045, -10.067], [-7.596, 0.046, -10.051], [-0.001, 0.058, -9.019], [-3.038, 0.058, -9.018], [-9.116, 0.059, -8.996], [-6.076, 0.059, -8.996], [-12.15, 2.916, -8.844], [-3.042, 2.916, -8.843], [-9.112, 2.918, -8.789], [-6.08, 2.918, -8.789], [-1.519, 2.948, -7.828], [-10.649, 2.95, -7.798], [-4.544, 2.95, -7.797], [-7.596, 2.952, -7.768], [-0.005, 5.765, -7.063], [-3.034, 5.765, -7.063], [-6.072, 5.762, -7.05], [-9.12, 5.762, -7.05], [-1.519, 4.559, -6.963], [-10.642, 4.564, -6.946], [-4.55, 4.564, -6.945], [-7.596, 4.569, -6.928], [-1.519, 1.349, -6.873], [-4.552, 1.345, -6.862], [-10.64, 1.345, -6.863], [-7.596, 1.34, -6.853], [-3.034, 0.164, -5.037], [-0.004, 0.164, -5.037], [-9.119, 0.165, -5.032], [-6.072, 0.165, -5.032], [-3.038, 2.77, -4.931], [0.0, 2.77, -4.931], [-9.115, 2.77, -4.931], [-6.076, 2.77, -4.931], [-1.519, 1.561, -4.864], [-10.634, 1.561, -4.864], [-7.596, 1.561, -4.864], [-4.557, 1.561, -4.864], [-3.038, 4.38, -4.054], [0.0, 4.38, -4.054], [-9.115, 4.38, -4.054], [-6.076, 4.38, -4.054], [-1.519, 4.423, -3.02], [-10.634, 4.423, -3.02], [-7.596, 4.423, -3.02], [-4.557, 4.423, -3.02], [-1.519, 1.426, -2.931], [-10.634, 1.426, -2.931], [-7.596, 1.426, -2.931], [-4.557, 1.426, -2.931], [0.0, 1.469, -1.897], [-9.115, 1.469, -1.897], [-6.076, 1.469, -1.897], [-3.038, 1.469, -1.897], [-1.519, 4.288, -1.087], [-10.634, 4.288, -1.087], [-7.596, 4.288, -1.087], [-4.557, 4.288, -1.087], [0.0, 3.079, -1.02], [-9.115, 3.079, -1.02], [-6.076, 3.079, -1.02], [-3.038, 3.079, -1.02], [0.0, 5.69, -0.913], [-9.115, 5.69, -0.913], [-6.076, 5.69, -0.913], [-3.038, 5.69, -0.913], [-1.519, 4.504, 0.913], [-10.634, 4.504, 0.913], [-7.596, 4.504, 0.913], [-4.557, 4.504, 0.913], [-1.519, 1.308, 1.02], [-10.634, 1.308, 1.02], [-7.596, 1.308, 1.02], [-4.557, 1.308, 1.02], [0.0, 0.099, 1.087], [-9.115, 0.099, 1.087], [-6.076, 0.099, 1.087], [-3.038, 0.099, 1.087], [-1.519, 2.918, 1.897], [-10.634, 2.918, 1.897], [-7.596, 2.918, 1.897], [-4.557, 2.918, 1.897], [0.0, 2.961, 2.931], [-9.115, 2.961, 2.931], [-6.076, 2.961, 2.931], [-3.038, 2.961, 2.931], [0.0, 5.772, 3.02], [-9.115, 5.772, 3.02], [-6.076, 5.772, 3.02], [-3.038, 5.772, 3.02], [-10.634, 0.006, 4.054], [-7.596, 0.006, 4.054], [-4.557, 0.006, 4.054], [-1.519, 0.006, 4.054], [0.0, 2.826, 4.864], [-9.115, 2.826, 4.864], [-6.076, 2.826, 4.864], [-3.038, 2.826, 4.864], [-10.634, 1.616, 4.931], [-7.596, 1.616, 4.931], [-4.557, 1.616, 4.931], [-1.519, 1.616, 4.931], [-10.629, 4.223, 5.037], [-7.6, 4.223, 5.038], [-4.562, 4.222, 5.034], [-1.515, 4.222, 5.033], [-3.039, 3.047, 6.853], [-12.147, 3.043, 6.862], [-6.082, 3.042, 6.864], [-9.114, 3.038, 6.873], [-3.039, 5.627, 6.93], [-12.146, 5.631, 6.945], [-6.084, 5.632, 6.948], [-9.114, 5.636, 6.963], [-1.515, 4.433, 7.05], [-4.563, 4.433, 7.052], [-10.628, 4.43, 7.063], [-7.6, 4.43, 7.064], [-3.04, 1.436, 7.77], [-12.139, 1.438, 7.796], [-6.09, 1.438, 7.802], [-9.113, 1.44, 7.829], [-1.521, 1.47, 8.788], [-4.554, 1.47, 8.794], [-10.637, 1.472, 8.842], [-7.593, 1.472, 8.847], [-1.518, 4.33, 8.996], [-4.558, 4.33, 8.999], [-10.633, 4.33, 9.019], [-7.596, 4.33, 9.021], [-3.038, 4.344, 10.052], [-0.005, 4.344, 10.066], [-6.071, 4.344, 10.07], [-9.115, 4.344, 10.086], [-1.521, 1.448, 10.676], [-4.554, 1.448, 10.684], [-10.638, 1.448, 10.754], [-7.593, 1.448, 10.763], [-3.035, 0.185, 10.92], [-0.023, 0.183, 10.937], [-3.035, 2.704, 10.941], [-6.053, 0.183, 10.941], [-0.024, 2.708, 10.959], [-6.052, 2.708, 10.963], [-9.117, 0.182, 10.96], [-9.117, 2.71, 10.982], [-7.194, 1.432, 14.001], [-11.162, 1.432, 13.998], [-3.12, 1.434, 14.036], [-1.068, 2.846, 15.187], [-1.069, 5.828, 15.186], [-5.146, 2.85, 15.196], [-5.145, 5.825, 15.198], [-9.185, 2.858, 15.224], [-9.185, 5.818, 15.228], [-3.102, 4.337, 16.101], [-11.217, 4.338, 16.137], [-7.156, 4.337, 16.139], [-1.083, 1.432, 17.447], [-5.125, 1.435, 17.449], [-9.187, 1.437, 17.462], [-3.104, 5.778, 18.562], [-7.154, 5.782, 18.564], [-11.213, 5.78, 18.568], [-3.102, 2.9, 18.56], [-7.153, 2.893, 18.568], [-11.216, 2.897, 18.567], [-1.082, 4.34, 19.705], [-5.13, 4.339, 19.696], [-9.183, 4.338, 19.698], [-3.102, 1.438, 20.888], [-7.155, 1.43, 20.898], [-11.207, 1.436, 20.896], [-5.119, 5.8, 22.026], [-9.188, 5.799, 22.03], [-1.081, 5.803, 22.031], [-5.127, 2.878, 22.025], [-9.182, 2.879, 22.029], [-1.079, 2.872, 22.033], [-3.1, 4.335, 23.145], [-7.152, 4.344, 23.133], [-11.213, 4.336, 23.146]]}}, {"contact_face": "(10-11)", "contact_strains_percent": [2.9, -6.1], "area_angstrom2": 52.9, "formula": "Ga48O72Pd18Sb20", "electron_barrier_eV": 1.27, "hole_barrier_eV": 2.92, "interface_energy_J_per_m2": 1.23, "k_mesh": [4, 4, 1], "largest_force_eV_per_angstrom": 0.066, "relaxation_settled": true, "thickest_mixed_layer_angstrom": 0.0, "contact_atoms": 38, "contact_atoms_over_3.6_angstrom_from_the_semiconductors": 31, "structure_from_the_learned_potential": {"lattice_angstrom": [[3.038, 5.808, 0.0], [-6.077, 5.808, 0.0], [-2.741, 2.418, 40.272]], "species": ["Sb", "Sb", "Pd", "Pd", "Pd", "Pd", "Sb", "Sb", "Sb", "Sb", "O", "O", "O", "O", "O", "O", "Ga", "Ga", "Ga", "Ga", "Ga", "Ga", "O", "O", "O", "O", "O", "O", "Ga", "Ga", "Ga", "Ga", "Ga", "Ga", "O", "O", "O", "O", "O", "O", "O", "O", "O", "O", "O", "O", "Ga", "Ga", "Ga", "Ga", "Ga", "Ga", "O", "O", "O", "O", "O", "O", "Ga", "Ga", "Ga", "Ga", "Ga", "Ga", "O", "O", "O", "O", "O", "O", "O", "O", "O", "O", "O", "O", "Ga", "Ga", "Ga", "Ga", "Ga", "Ga", "O", "O", "O", "O", "O", "O", "Ga", "Ga", "Ga", "Ga", "Ga", "Ga", "O", "O", "O", "O", "O", "O", "O", "O", "O", "O", "O", "O", "Ga", "Ga", "Ga", "Ga", "Ga", "Ga", "O", "O", "O", "O", "O", "O", "Ga", "Ga", "Ga", "Ga", "Ga", "Ga", "O", "O", "O", "O", "O", "O", "Sb", "Sb", "Sb", "Sb", "Pd", "Pd", "Pd", "Pd", "Pd", "Pd", "Sb", "Sb", "Sb", "Sb", "Pd", "Pd", "Sb", "Sb", "Pd", "Pd", "Sb", "Sb", "Pd", "Pd", "Sb", "Sb", "Pd", "Pd"], "cartesian_positions_angstrom": [[0.109, 0.544, -16.937], [-2.926, 3.446, -16.902], [-4.255, 7.861, -15.491], [-1.212, 4.958, -15.461], [0.162, 0.225, -14.33], [-2.889, 3.15, -14.276], [0.598, 6.383, -14.094], [-2.461, 9.265, -14.074], [-0.192, 2.942, -13.845], [-3.238, 5.874, -13.794], [-4.544, 7.481, -11.009], [-1.516, 7.488, -10.996], [-1.531, 1.67, -10.992], [-1.537, 4.215, -10.973], [1.532, 4.21, -10.968], [-1.514, 10.018, -10.966], [0.003, 2.948, -10.762], [-3.036, 8.75, -10.716], [-3.041, 2.936, -10.714], [-1.521, 5.856, -10.072], [-4.553, 5.857, -10.073], [1.521, 5.849, -10.066], [0.005, 0.062, -9.027], [-0.002, 5.866, -9.026], [-3.038, 5.871, -9.022], [0.001, 2.911, -8.854], [-3.036, 8.718, -8.827], [-3.04, 2.913, -8.826], [1.513, 2.944, -7.808], [-1.512, 2.945, -7.809], [-1.519, 8.754, -7.792], [0.0, 5.763, -7.058], [-3.038, 11.572, -7.058], [-3.037, 5.762, -7.056], [1.519, 4.563, -6.972], [-1.516, 4.561, -6.968], [-4.557, 4.565, -6.961], [-4.559, 7.154, -6.875], [1.522, 7.154, -6.877], [-1.518, 7.15, -6.872], [-3.038, 5.966, -5.052], [-0.001, 0.157, -5.053], [0.002, 5.966, -5.053], [-3.038, 8.578, -4.931], [0.0, 2.77, -4.931], [0.0, 8.578, -4.931], [-1.519, 7.369, -4.864], [-4.557, 7.369, -4.864], [-1.519, 1.561, -4.864], [-3.038, 4.38, -4.054], [-3.038, 10.188, -4.054], [0.0, 4.38, -4.054], [-1.519, 4.423, -3.02], [-4.557, 4.423, -3.02], [1.519, 4.423, -3.02], [-1.519, 7.234, -2.931], [-4.557, 7.234, -2.931], [1.519, 7.234, -2.931], [0.0, 7.276, -1.897], [-3.038, 7.276, -1.897], [0.0, 1.469, -1.897], [-1.519, 4.288, -1.087], [-1.519, 10.096, -1.087], [1.519, 4.288, -1.087], [0.0, 3.079, -1.02], [-3.038, 3.079, -1.02], [-3.038, 8.886, -1.02], [0.0, 5.69, -0.913], [-3.038, 5.69, -0.913], [-3.038, 11.498, -0.913], [-1.519, 4.504, 0.913], [-4.557, 4.504, 0.913], [1.519, 4.504, 0.913], [-1.519, 7.116, 1.02], [-4.557, 7.116, 1.02], [1.519, 7.116, 1.02], [0.0, 5.907, 1.087], [-3.038, 5.907, 1.087], [0.0, 0.099, 1.087], [-1.519, 2.918, 1.897], [-1.519, 8.726, 1.897], [1.519, 2.918, 1.897], [0.0, 2.961, 2.931], [-3.038, 2.961, 2.931], [-3.038, 8.769, 2.931], [0.0, 5.772, 3.02], [-3.038, 5.772, 3.02], [-3.038, 11.58, 3.02], [1.519, 5.814, 4.054], [-1.519, 5.814, 4.054], [-4.557, 5.814, 4.054], [0.0, 2.826, 4.864], [0.0, 8.634, 4.864], [-3.038, 8.634, 4.864], [-4.557, 7.424, 4.931], [-1.519, 1.616, 4.931], [-1.519, 7.424, 4.931], [1.519, 4.229, 5.053], [-1.52, 4.229, 5.054], [-1.518, 10.037, 5.052], [-0.0, 3.044, 6.872], [-3.04, 3.041, 6.878], [-3.037, 8.848, 6.875], [-3.039, 11.437, 6.963], [-0.003, 5.633, 6.97], [-3.038, 5.631, 6.974], [1.517, 4.433, 7.057], [-1.52, 4.432, 7.059], [-4.559, 4.43, 7.058], [0.002, 1.441, 7.793], [-0.005, 7.25, 7.809], [-3.031, 7.25, 7.808], [1.523, 7.28, 8.826], [-4.558, 7.282, 8.828], [-1.519, 7.282, 8.852], [1.518, 4.322, 9.024], [-1.517, 4.327, 9.027], [-1.525, 10.131, 9.027], [-3.039, 4.345, 10.068], [-3.042, 10.146, 10.075], [0.003, 4.339, 10.075], [1.521, 7.259, 10.715], [-4.56, 7.252, 10.718], [-1.523, 7.247, 10.758], [-0.004, 0.177, 10.968], [-3.049, 5.982, 10.971], [0.018, 5.981, 10.974], [0.01, 8.522, 10.989], [-0.003, 2.706, 10.997], [-3.052, 8.521, 11.008], [1.745, 4.371, 13.79], [-1.299, 7.288, 13.845], [-5.104, 6.786, 14.107], [-2.086, 3.866, 14.117], [1.396, 7.096, 14.271], [-1.654, 10.011, 14.304], [-0.272, 5.297, 15.473], [-3.306, 8.203, 15.496], [-1.912, 3.67, 16.972], [-4.956, 6.573, 16.966], [1.439, 6.819, 16.901], [-1.595, 9.724, 16.922], [-2.197, 6.352, 17.199], [0.844, 3.461, 17.174], [2.554, 4.996, 18.616], [-0.472, 7.889, 18.618], [-1.787, 3.698, 19.857], [-4.828, 6.607, 19.848], [0.926, 3.438, 20.143], [-2.112, 6.341, 20.141], [0.602, 6.076, 20.43], [-2.436, 8.985, 20.417], [-3.762, 4.799, 21.661], [-0.709, 1.88, 21.663], [1.009, 3.412, 23.105], [-2.028, 6.33, 23.08], [-2.317, 9.011, 23.308], [0.727, 6.112, 23.324]]}, "structure_relaxed_in_r2scan": {"lattice_angstrom": [[3.038, 5.808, 0.0], [-6.077, 5.808, 0.0], [-2.728, 2.397, 40.398]], "species": ["Sb", "Sb", "Pd", "Pd", "Pd", "Pd", "Sb", "Sb", "Sb", "Sb", "O", "O", "O", "O", "O", "O", "Ga", "Ga", "Ga", "Ga", "Ga", "Ga", "O", "O", "O", "O", "O", "O", "Ga", "Ga", "Ga", "Ga", "Ga", "Ga", "O", "O", "O", "O", "O", "O", "O", "O", "O", "O", "O", "O", "Ga", "Ga", "Ga", "Ga", "Ga", "Ga", "O", "O", "O", "O", "O", "O", "Ga", "Ga", "Ga", "Ga", "Ga", "Ga", "O", "O", "O", "O", "O", "O", "O", "O", "O", "O", "O", "O", "Ga", "Ga", "Ga", "Ga", "Ga", "Ga", "O", "O", "O", "O", "O", "O", "Ga", "Ga", "Ga", "Ga", "Ga", "Ga", "O", "O", "O", "O", "O", "O", "O", "O", "O", "O", "O", "O", "Ga", "Ga", "Ga", "Ga", "Ga", "Ga", "O", "O", "O", "O", "O", "O", "Ga", "Ga", "Ga", "Ga", "Ga", "Ga", "O", "O", "O", "O", "O", "O", "Sb", "Sb", "Sb", "Sb", "Pd", "Pd", "Pd", "Pd", "Pd", "Pd", "Sb", "Sb", "Sb", "Sb", "Pd", "Pd", "Sb", "Sb", "Pd", "Pd", "Sb", "Sb", "Pd", "Pd", "Sb", "Sb", "Pd", "Pd"], "cartesian_positions_angstrom": [[0.11, 0.51, -17.022], [-2.912, 3.418, -17.027], [-4.231, 7.851, -15.56], [-1.183, 4.931, -15.55], [0.15, 0.233, -14.419], [-2.908, 3.152, -14.41], [0.601, 6.389, -14.207], [-2.46, 9.272, -14.137], [-0.213, 2.921, -13.923], [-3.255, 5.839, -13.908], [-4.544, 7.487, -10.963], [-1.518, 7.49, -10.958], [-1.535, 1.677, -10.952], [-1.535, 4.21, -10.937], [1.532, 4.207, -10.935], [-1.515, 10.012, -10.924], [0.001, 2.944, -10.759], [-3.036, 8.748, -10.706], [-3.041, 2.938, -10.703], [-1.522, 5.854, -10.062], [-4.556, 5.856, -10.06], [1.519, 5.85, -10.059], [0.002, 0.06, -9.005], [-0.003, 5.864, -9.006], [-3.038, 5.869, -9.0], [0.001, 2.916, -8.841], [-3.036, 8.723, -8.809], [-3.041, 2.915, -8.807], [1.511, 2.947, -7.807], [-1.51, 2.947, -7.807], [-1.52, 8.757, -7.787], [0.0, 5.762, -7.055], [-3.04, 11.571, -7.053], [-3.037, 5.761, -7.052], [1.517, 4.561, -6.952], [-1.517, 4.559, -6.949], [-4.558, 4.564, -6.941], [-4.56, 7.154, -6.862], [1.522, 7.153, -6.863], [-1.519, 7.15, -6.858], [-3.038, 5.971, -5.035], [-0.001, 0.163, -5.034], [0.001, 5.971, -5.035], [-3.038, 8.578, -4.931], [0.0, 2.77, -4.931], [0.0, 8.578, -4.931], [-1.519, 7.369, -4.864], [-4.557, 7.369, -4.864], [-1.519, 1.561, -4.864], [-3.038, 4.38, -4.054], [-3.038, 10.188, -4.054], [0.0, 4.38, -4.054], [-1.519, 4.423, -3.02], [-4.557, 4.423, -3.02], [1.519, 4.423, -3.02], [-1.519, 7.234, -2.931], [-4.557, 7.234, -2.931], [1.519, 7.234, -2.931], [0.0, 7.276, -1.897], [-3.038, 7.276, -1.897], [0.0, 1.469, -1.897], [-1.519, 4.288, -1.087], [-1.519, 10.096, -1.087], [1.519, 4.288, -1.087], [0.0, 3.079, -1.02], [-3.038, 3.079, -1.02], [-3.038, 8.886, -1.02], [0.0, 5.69, -0.913], [-3.038, 5.69, -0.913], [-3.038, 11.498, -0.913], [-1.519, 4.504, 0.913], [-4.557, 4.504, 0.913], [1.519, 4.504, 0.913], [-1.519, 7.116, 1.02], [-4.557, 7.116, 1.02], [1.519, 7.116, 1.02], [0.0, 5.907, 1.087], [-3.038, 5.907, 1.087], [0.0, 0.099, 1.087], [-1.519, 2.918, 1.897], [-1.519, 8.726, 1.897], [1.519, 2.918, 1.897], [0.0, 2.961, 2.931], [-3.038, 2.961, 2.931], [-3.038, 8.769, 2.931], [0.0, 5.772, 3.02], [-3.038, 5.772, 3.02], [-3.038, 11.58, 3.02], [1.519, 5.814, 4.054], [-1.519, 5.814, 4.054], [-4.557, 5.814, 4.054], [0.0, 2.826, 4.864], [0.0, 8.634, 4.864], [-3.038, 8.634, 4.864], [-4.557, 7.424, 4.931], [-1.519, 1.616, 4.931], [-1.519, 7.424, 4.931], [1.52, 4.223, 5.034], [-1.52, 4.224, 5.035], [-1.518, 10.031, 5.034], [0.0, 3.046, 6.856], [-3.04, 3.043, 6.862], [-3.035, 8.85, 6.86], [-3.037, 11.44, 6.938], [-0.002, 5.637, 6.946], [-3.036, 5.635, 6.949], [1.519, 4.435, 7.05], [-1.519, 4.435, 7.052], [-4.556, 4.433, 7.051], [0.001, 1.439, 7.784], [-0.008, 7.248, 7.805], [-3.03, 7.249, 7.805], [1.522, 7.281, 8.804], [-4.559, 7.281, 8.807], [-1.519, 7.28, 8.839], [1.519, 4.328, 8.997], [-1.516, 4.334, 9.002], [-1.521, 10.138, 9.001], [-3.038, 4.348, 10.054], [-3.04, 10.149, 10.055], [0.003, 4.343, 10.058], [1.522, 7.259, 10.7], [-4.559, 7.257, 10.704], [-1.52, 7.253, 10.757], [-0.004, 0.185, 10.92], [-3.05, 5.99, 10.93], [0.016, 5.987, 10.934], [0.017, 8.52, 10.945], [-0.002, 2.707, 10.954], [-3.052, 8.519, 10.958], [1.758, 4.413, 13.877], [-1.285, 7.327, 13.896], [-5.111, 6.788, 14.107], [-2.095, 3.864, 14.174], [1.412, 7.1, 14.377], [-1.645, 10.018, 14.386], [-0.311, 5.321, 15.518], [-3.341, 8.211, 15.529], [-1.921, 3.698, 17.075], [-4.98, 6.6, 17.046], [1.414, 6.838, 16.995], [-1.608, 9.746, 16.989], [-2.238, 6.382, 17.231], [0.821, 3.492, 17.188], [2.519, 5.017, 18.679], [-0.515, 7.92, 18.682], [-1.749, 3.656, 19.925], [-4.786, 6.564, 19.913], [0.925, 3.423, 20.179], [-2.113, 6.327, 20.18], [0.561, 6.092, 20.449], [-2.476, 8.998, 20.436], [-3.71, 4.735, 21.68], [-0.667, 1.83, 21.683], [1.031, 3.352, 23.176], [-1.987, 6.269, 23.133], [-2.306, 8.954, 23.284], [0.753, 6.052, 23.313]]}}, {"contact_face": "(10-11)", "contact_strains_percent": [2.9, -6.1], "area_angstrom2": 52.9, "formula": "Ga48O72Pd18Sb20", "electron_barrier_eV": 1.28, "hole_barrier_eV": 2.91, "interface_energy_J_per_m2": 1.22, "k_mesh": [4, 4, 1], "largest_force_eV_per_angstrom": 0.063, "relaxation_settled": true, "thickest_mixed_layer_angstrom": 0.0, "contact_atoms": 38, "contact_atoms_over_3.6_angstrom_from_the_semiconductors": 31, "structure_from_the_learned_potential": {"lattice_angstrom": [[3.038, 5.808, 0.0], [-6.077, 5.808, 0.0], [2.665, -2.801, 40.254]], "species": ["Sb", "Sb", "Pd", "Pd", "Pd", "Pd", "Sb", "Sb", "Sb", "Sb", "O", "O", "O", "O", "O", "O", "Ga", "Ga", "Ga", "Ga", "Ga", "Ga", "O", "O", "O", "O", "O", "O", "Ga", "Ga", "Ga", "Ga", "Ga", "Ga", "O", "O", "O", "O", "O", "O", "O", "O", "O", "O", "O", "O", "Ga", "Ga", "Ga", "Ga", "Ga", "Ga", "O", "O", "O", "O", "O", "O", "Ga", "Ga", "Ga", "Ga", "Ga", "Ga", "O", "O", "O", "O", "O", "O", "O", "O", "O", "O", "O", "O", "Ga", "Ga", "Ga", "Ga", "Ga", "Ga", "O", "O", "O", "O", "O", "O", "Ga", "Ga", "Ga", "Ga", "Ga", "Ga", "O", "O", "O", "O", "O", "O", "O", "O", "O", "O", "O", "O", "Ga", "Ga", "Ga", "Ga", "Ga", "Ga", "O", "O", "O", "O", "O", "O", "Ga", "Ga", "Ga", "Ga", "Ga", "Ga", "O", "O", "O", "O", "O", "O", "Sb", "Sb", "Sb", "Sb", "Pd", "Pd", "Pd", "Pd", "Pd", "Pd", "Sb", "Sb", "Sb", "Sb", "Pd", "Pd", "Sb", "Sb", "Pd", "Pd", "Sb", "Sb", "Pd", "Pd", "Sb", "Sb", "Pd", "Pd"], "cartesian_positions_angstrom": [[-3.096, 11.381, -16.911], [-0.055, 8.476, -16.894], [1.267, 4.057, -15.475], [-1.767, 6.959, -15.459], [-0.11, 0.059, -14.296], [-3.141, 2.963, -14.267], [-3.576, 5.544, -14.083], [-0.525, 2.643, -14.079], [-2.799, 8.952, -13.831], [0.25, 6.051, -13.775], [-1.502, 7.481, -10.998], [-4.568, 7.483, -10.995], [1.505, 4.214, -10.983], [-1.524, 1.676, -10.99], [-1.521, 4.207, -10.971], [-1.506, 10.023, -10.961], [-3.043, 8.743, -10.765], [-0.002, 2.94, -10.72], [-3.036, 2.946, -10.713], [-1.514, 5.851, -10.073], [1.517, 5.849, -10.072], [-4.555, 5.858, -10.065], [-0.003, 0.06, -9.026], [-3.032, 5.872, -9.025], [0.001, 5.866, -9.022], [-3.039, 8.722, -8.856], [-0.002, 2.914, -8.83], [-3.035, 2.91, -8.826], [1.526, 2.946, -7.81], [-1.526, 8.753, -7.81], [-1.518, 2.946, -7.793], [-3.039, 11.57, -7.058], [-3.039, 5.763, -7.057], [0.001, 5.762, -7.056], [-4.559, 4.562, -6.972], [1.521, 4.56, -6.966], [-1.518, 4.564, -6.96], [-4.556, 7.154, -6.878], [-1.521, 7.155, -6.876], [1.52, 7.151, -6.872], [-3.039, 5.966, -5.052], [0.002, 0.158, -5.052], [0.001, 5.965, -5.053], [-3.038, 8.578, -4.931], [0.0, 2.77, -4.931], [0.0, 8.578, -4.931], [-1.519, 7.369, -4.864], [-4.557, 7.369, -4.864], [-1.519, 1.561, -4.864], [-3.038, 4.38, -4.054], [-3.038, 10.188, -4.054], [0.0, 4.38, -4.054], [-1.519, 4.423, -3.02], [-4.557, 4.423, -3.02], [1.519, 4.423, -3.02], [-1.519, 7.234, -2.931], [-4.557, 7.234, -2.931], [1.519, 7.234, -2.931], [0.0, 7.276, -1.897], [-3.038, 7.276, -1.897], [0.0, 1.469, -1.897], [-1.519, 4.288, -1.087], [-1.519, 10.096, -1.087], [1.519, 4.288, -1.087], [0.0, 3.079, -1.02], [-3.038, 3.079, -1.02], [-3.038, 8.886, -1.02], [0.0, 5.69, -0.913], [-3.038, 5.69, -0.913], [-3.038, 11.498, -0.913], [-1.519, 4.504, 0.913], [-4.557, 4.504, 0.913], [1.519, 4.504, 0.913], [-1.519, 7.116, 1.02], [-4.557, 7.116, 1.02], [1.519, 7.116, 1.02], [0.0, 5.907, 1.087], [-3.038, 5.907, 1.087], [0.0, 0.099, 1.087], [-1.519, 2.918, 1.897], [-1.519, 8.726, 1.897], [1.519, 2.918, 1.897], [0.0, 2.961, 2.931], [-3.038, 2.961, 2.931], [-3.038, 8.769, 2.931], [0.0, 5.772, 3.02], [-3.038, 5.772, 3.02], [-3.038, 11.58, 3.02], [1.519, 5.814, 4.054], [-1.519, 5.814, 4.054], [-4.557, 5.814, 4.054], [0.0, 2.826, 4.864], [0.0, 8.634, 4.864], [-3.038, 8.634, 4.864], [-4.557, 7.424, 4.931], [-1.519, 1.616, 4.931], [-1.519, 7.424, 4.931], [1.52, 4.229, 5.053], [-1.519, 4.229, 5.054], [-1.52, 10.037, 5.054], [-3.038, 3.044, 6.873], [0.004, 3.041, 6.876], [-3.039, 8.85, 6.878], [-0.001, 5.63, 6.962], [-3.037, 11.44, 6.973], [-3.04, 5.634, 6.968], [-1.521, 4.433, 7.057], [1.518, 4.433, 7.058], [-4.558, 4.433, 7.058], [0.001, 7.249, 7.794], [0.008, 1.443, 7.809], [-3.042, 7.25, 7.808], [1.518, 7.282, 8.826], [-1.516, 7.279, 8.829], [-4.554, 7.279, 8.852], [-1.52, 4.328, 9.024], [1.514, 4.322, 9.026], [-1.517, 10.133, 9.027], [-3.04, 10.145, 10.068], [-3.036, 4.345, 10.074], [-0.004, 4.344, 10.076], [1.518, 7.249, 10.715], [-1.517, 7.255, 10.719], [-4.554, 7.258, 10.759], [-0.011, 0.171, 10.964], [0.004, 5.988, 10.973], [0.004, 8.517, 10.988], [-3.025, 5.979, 10.986], [-3.03, 8.518, 10.993], [-0.016, 2.713, 10.999], [-1.761, 4.237, 13.791], [-4.786, 7.123, 13.848], [-0.98, 7.628, 14.08], [2.077, 4.744, 14.097], [1.631, 7.319, 14.283], [-1.397, 10.204, 14.337], [0.259, 3.33, 15.467], [-2.779, 6.231, 15.495], [1.905, 4.967, 16.951], [-1.129, 7.876, 16.94], [-1.452, 1.82, 16.905], [-4.49, 4.727, 16.942], [-3.886, 8.092, 17.194], [-0.85, 5.175, 17.174], [-2.579, 3.643, 18.618], [-5.63, 6.563, 18.611], [1.776, 4.936, 19.851], [-1.264, 7.835, 19.839], [-0.936, 5.199, 20.124], [-3.974, 8.102, 20.121], [-0.616, 2.558, 20.422], [-3.65, 5.465, 20.429], [-2.35, 9.659, 21.649], [0.693, 6.746, 21.66], [-1.032, 5.208, 23.075], [-4.066, 8.125, 23.094], [-3.787, 5.427, 23.307], [-0.748, 2.524, 23.309]]}, "structure_relaxed_in_r2scan": {"lattice_angstrom": [[3.038, 5.808, 0.0], [-6.077, 5.808, 0.0], [2.673, -2.73, 40.397]], "species": ["Sb", "Sb", "Pd", "Pd", "Pd", "Pd", "Sb", "Sb", "Sb", "Sb", "O", "O", "O", "O", "O", "O", "Ga", "Ga", "Ga", "Ga", "Ga", "Ga", "O", "O", "O", "O", "O", "O", "Ga", "Ga", "Ga", "Ga", "Ga", "Ga", "O", "O", "O", "O", "O", "O", "O", "O", "O", "O", "O", "O", "Ga", "Ga", "Ga", "Ga", "Ga", "Ga", "O", "O", "O", "O", "O", "O", "Ga", "Ga", "Ga", "Ga", "Ga", "Ga", "O", "O", "O", "O", "O", "O", "O", "O", "O", "O", "O", "O", "Ga", "Ga", "Ga", "Ga", "Ga", "Ga", "O", "O", "O", "O", "O", "O", "Ga", "Ga", "Ga", "Ga", "Ga", "Ga", "O", "O", "O", "O", "O", "O", "O", "O", "O", "O", "O", "O", "Ga", "Ga", "Ga", "Ga", "Ga", "Ga", "O", "O", "O", "O", "O", "O", "Ga", "Ga", "Ga", "Ga", "Ga", "Ga", "O", "O", "O", "O", "O", "O", "Sb", "Sb", "Sb", "Sb", "Pd", "Pd", "Pd", "Pd", "Pd", "Pd", "Sb", "Sb", "Sb", "Sb", "Pd", "Pd", "Sb", "Sb", "Pd", "Pd", "Sb", "Sb", "Pd", "Pd", "Sb", "Sb", "Pd", "Pd"], "cartesian_positions_angstrom": [[-3.117, 11.356, -17.034], [-0.079, 8.451, -17.018], [1.234, 4.013, -15.565], [-1.819, 6.939, -15.553], [-0.104, 0.008, -14.43], [-3.135, 2.908, -14.398], [-3.594, 5.483, -14.187], [-0.54, 2.583, -14.161], [-2.789, 8.94, -13.917], [0.257, 6.028, -13.916], [-1.504, 7.49, -10.96], [-4.567, 7.493, -10.956], [1.507, 4.214, -10.94], [-1.522, 1.688, -10.947], [-1.519, 4.21, -10.936], [-1.502, 10.022, -10.926], [-3.038, 8.751, -10.755], [-0.0, 2.946, -10.706], [-3.034, 2.949, -10.703], [-1.515, 5.856, -10.062], [1.518, 5.855, -10.059], [-4.556, 5.861, -10.057], [-0.001, 0.061, -9.005], [-3.034, 5.872, -9.004], [0.0, 5.867, -9.001], [-3.038, 8.728, -8.838], [-0.001, 2.919, -8.808], [-3.034, 2.917, -8.807], [1.528, 2.949, -7.805], [-1.526, 8.756, -7.806], [-1.518, 2.95, -7.786], [-3.037, 11.571, -7.054], [-3.038, 5.764, -7.054], [0.001, 5.762, -7.052], [-4.558, 4.562, -6.951], [1.522, 4.561, -6.948], [-1.519, 4.565, -6.94], [-4.555, 7.154, -6.863], [-1.521, 7.155, -6.861], [1.52, 7.15, -6.858], [-3.039, 5.972, -5.034], [0.002, 0.164, -5.035], [0.001, 5.972, -5.034], [-3.038, 8.578, -4.931], [0.0, 2.77, -4.931], [0.0, 8.578, -4.931], [-1.519, 7.369, -4.864], [-4.557, 7.369, -4.864], [-1.519, 1.561, -4.864], [-3.038, 4.38, -4.054], [-3.038, 10.188, -4.054], [0.0, 4.38, -4.054], [-1.519, 4.423, -3.02], [-4.557, 4.423, -3.02], [1.519, 4.423, -3.02], [-1.519, 7.234, -2.931], [-4.557, 7.234, -2.931], [1.519, 7.234, -2.931], [0.0, 7.276, -1.897], [-3.038, 7.276, -1.897], [0.0, 1.469, -1.897], [-1.519, 4.288, -1.087], [-1.519, 10.096, -1.087], [1.519, 4.288, -1.087], [0.0, 3.079, -1.02], [-3.038, 3.079, -1.02], [-3.038, 8.886, -1.02], [0.0, 5.69, -0.913], [-3.038, 5.69, -0.913], [-3.038, 11.498, -0.913], [-1.519, 4.504, 0.913], [-4.557, 4.504, 0.913], [1.519, 4.504, 0.913], [-1.519, 7.116, 1.02], [-4.557, 7.116, 1.02], [1.519, 7.116, 1.02], [0.0, 5.907, 1.087], [-3.038, 5.907, 1.087], [0.0, 0.099, 1.087], [-1.519, 2.918, 1.897], [-1.519, 8.726, 1.897], [1.519, 2.918, 1.897], [0.0, 2.961, 2.931], [-3.038, 2.961, 2.931], [-3.038, 8.769, 2.931], [0.0, 5.772, 3.02], [-3.038, 5.772, 3.02], [-3.038, 11.58, 3.02], [1.519, 5.814, 4.054], [-1.519, 5.814, 4.054], [-4.557, 5.814, 4.054], [0.0, 2.826, 4.864], [0.0, 8.634, 4.864], [-3.038, 8.634, 4.864], [-4.557, 7.424, 4.931], [-1.519, 1.616, 4.931], [-1.519, 7.424, 4.931], [1.52, 4.223, 5.034], [-1.519, 4.223, 5.034], [-1.521, 10.031, 5.034], [-3.039, 3.045, 6.856], [0.002, 3.04, 6.86], [-3.041, 8.849, 6.862], [0.0, 5.63, 6.937], [-3.037, 11.441, 6.948], [-3.041, 5.634, 6.945], [-1.52, 4.434, 7.05], [1.519, 4.432, 7.052], [-4.558, 4.433, 7.051], [-0.001, 7.246, 7.783], [0.008, 1.438, 7.804], [-3.047, 7.246, 7.804], [1.516, 7.278, 8.804], [-1.517, 7.276, 8.805], [-4.557, 7.276, 8.838], [-1.519, 4.33, 8.997], [1.515, 4.324, 9.001], [-1.517, 10.135, 9.001], [-3.039, 10.144, 10.053], [-3.036, 4.342, 10.055], [-0.003, 4.341, 10.059], [1.516, 7.248, 10.699], [-1.518, 7.251, 10.702], [-4.556, 7.255, 10.756], [-0.017, 0.174, 10.922], [0.001, 5.988, 10.932], [0.004, 8.509, 10.942], [-3.024, 5.983, 10.936], [-3.026, 8.512, 10.951], [-0.016, 2.707, 10.955], [-1.773, 4.216, 13.881], [-4.802, 7.11, 13.888], [-0.975, 7.659, 14.127], [2.079, 4.761, 14.151], [1.619, 7.335, 14.364], [-1.412, 10.234, 14.396], [0.302, 3.306, 15.514], [-2.75, 6.229, 15.53], [1.921, 4.937, 17.049], [-1.12, 7.838, 17.063], [-1.434, 1.794, 16.983], [-4.473, 4.694, 16.999], [-3.858, 8.057, 17.229], [-0.826, 5.14, 17.185], [-2.522, 3.614, 18.678], [-5.586, 6.519, 18.681], [1.726, 4.97, 19.916], [-1.295, 7.881, 19.916], [-0.95, 5.209, 20.195], [-3.964, 8.112, 20.153], [-0.566, 2.542, 20.442], [-3.622, 5.439, 20.441], [-2.397, 9.706, 21.68], [0.666, 6.801, 21.675], [-1.06, 5.266, 23.13], [-4.092, 8.182, 23.174], [-3.796, 5.484, 23.291], [-0.763, 2.578, 23.304]]}}], "notes_on_the_results": {"notes": ["the search could add or remove atoms at the chemical potentials given, as if from a reservoir, and the interface energy includes what that gained; had the two crystals been their only source, with pure elements left over, the same cells would give 1.34 J/m², or less if those elements reacted in turn", "the valence edge is the highest level on the k-mesh, without spin–orbit coupling, so the gap and the hole barrier may be a little over this method's converged values"]}, "run_times": ["structure search with the learned potential PET-MAD, 3 runs (158 to 208 atoms): 663 to 1,403 s each on 16 vCPUs (AMD EPYC).", "r²SCAN relaxation, 3 runs (158 to 208 atoms): 285 to 535 s each on 16 vCPUs (AMD EPYC, Intel Xeon).", "r²SCAN single point (208 atoms): 1,741 s on 16 vCPUs (AMD EPYC).", "r²SCAN single point, 2 runs (158 atoms): 284 to 312 s each on 16 vCPUs (AMD EPYC)."]}